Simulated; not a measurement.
{"material": "amorphous Sn₇₁Si₂₉ oxide", "nominal_atomic_percent": {"O": 66.67, "Si": 9.67, "Sn": 23.67}, "how_its_cells_were_made": "The learned potential PET-MAD-S 1.6 cooled 6 melts of about 102 atoms (starting temperature 3600 to 3800 K) at 80 to 84 K/ps, with its pressure corrected to DFT's, to 45% of their starting temperature, and then to 300 K in a few ps. VASP, in r²SCAN+rVV10 without spin, then relaxed each glass's atoms and volume at 0 K. Springs kept the hot anions from pairing. So fast a quench leaves more disorder than a real glass has, and the composition may really crystallise or unmix.", "cell": "Number 3 of 6. One cell's values scatter about the glass's.", "atoms_in_the_cell": {"O": 66, "Si": 9, "Sn": 24}, "structure": {"method": "A learned potential's quench, last relaxed in r²SCAN+rVV10 by our DFT code.", "cubic_cell_side_angstrom": 10.808, "positions_angstrom": {"O": [[9.68, 7.26, 9.19], [8.21, 7.33, 0.4], [2.97, 1.13, 0.68], [3.11, 6.44, 1.36], [10.28, 5.74, 1.7], [2.71, 8.23, 7.77], [2.67, 1.13, 3.35], [7.87, 4.63, 0.98], [0.06, 1.92, 3.53], [0.1, 9.34, 7.43], [5.49, 5.56, 0.11], [3.61, 3.68, 4.3], [10.39, 4.37, 9.8], [5.52, 8.23, 2.03], [1.72, 6.34, 9.31], [8.16, 2.49, 9.65], [3.26, 6.65, 3.85], [7.66, 5.26, 9.2], [0.97, 8.65, 10.55], [5.85, 10.37, 0.13], [7.23, 1.94, 6.99], [0.69, 4.35, 4.57], [4.88, 8.13, 5.79], [8.03, 9.91, 7.91], [0.83, 3.51, 7.33], [5.15, 3.48, 9.11], [9.18, 10.03, 10.48], [10.62, 6.75, 6.71], [2.16, 10.69, 8.52], [5.75, 2.12, 0.18], [8.07, 6.67, 2.85], [10.34, 6.93, 4.11], [9.06, 4.09, 3.86], [3.62, 10.25, 6.36], [7.95, 5.86, 5.34], [5.03, 0.81, 4.97], [5.6, 0.71, 2.45], [1.73, 3.7, 2.16], [3.58, 3.39, 7.19], [4.33, 5.88, 8.32], [3.94, 9.6, 3.95], [5.89, 4.61, 6.73], [10.11, 1.6, 6.23], [0.25, 0.02, 1.2], [6.49, 9.94, 5.79], [1.77, 8.59, 5.16], [4.69, 9.92, 8.65], [6.38, 2.95, 4.08], [1.97, 1.5, 5.93], [8.71, 8.89, 5.42], [2.08, 2.45, 9.33], [8.55, 0.8, 4.25], [3.9, 8.35, 10.58], [10.31, 1.4, 8.88], [5.64, 5.5, 2.88], [2.93, 4.48, 10.45], [0.16, 10.44, 4.65], [6.33, 8.14, 9.76], [4.29, 3.35, 1.78], [10.22, 8.39, 1.97], [10.53, 2.53, 1.02], [9.03, 4.3, 7.02], [1.93, 9.18, 2.2], [7.88, 1.11, 1.25], [7.32, 7.61, 7.36], [2.34, 5.59, 6.38]], "Si": [[10.08, 1.05, 4.68], [6.33, 0.81, 1.03], [7.65, 9.03, 6.61], [9.67, 7.02, 2.61], [0.62, 9.21, 1.19], [3.29, 9.76, 7.9], [4.89, 9.75, 5.33], [5.18, 9.22, 10.04], [4.68, 4.38, 7.79]], "Sn": [[0.73, 7.98, 8.69], [3.14, 7.22, 5.85], [1.42, 1.56, 1.81], [10.0, 5.31, 5.49], [1.39, 4.36, 9.1], [8.95, 2.42, 7.76], [2.22, 3.67, 5.77], [6.94, 1.31, 5.2], [6.74, 3.82, 10.35], [1.19, 1.42, 7.81], [7.21, 4.8, 3.8], [4.53, 2.07, 3.37], [9.23, 5.72, 10.55], [8.22, 8.68, 9.5], [3.7, 6.36, 10.17], [3.44, 4.94, 2.67], [3.6, 8.15, 2.43], [7.45, 5.66, 7.27], [10.61, 8.48, 5.63], [10.61, 3.85, 2.64], [3.77, 2.66, 10.58], [6.56, 6.69, 1.39], [9.41, 1.13, 10.8], [2.21, 10.58, 4.74]]}}, "density": {"method": "The volume that VASP's r²SCAN+rVV10 gave after the learned potential's quench.", "known_error": "It was 4% from the measured density (root mean square) in 45 oxide glasses and dense films.", "g_per_cm3": 5.47}, "thermal_conductivity": {"method": "Calculated by the harmonic theory of Allen and Feldman, in r²SCAN+rVV10 without spin, by our plane-wave PAW DFT code. That relaxed the cell's atoms again at its volume, to 0.003 eV/Å, and found its force constants by perturbation theory, at 500 eV and Γ. They were interpolated to 4×4×4 wavevectors, with the long-ranged forces of the Born charges. A mode's diffusivity sums its couplings to the others by the heat flux, and we gave that sum's delta function a Gaussian's standard deviation of 1.2 meV, which is four spacings of the lower half of the modes. The modes have Bose–Einstein statistics, and the structure is frozen at every temperature. Anharmonicity, the long free paths of sound waves, any electrons' heat and a film's interfaces are left out.", "known_error": "It usually reads low, and it failed its check on films. For about 55 bulk oxide glasses at room temperature, it gave a median 0.8 of the measured value, and 0.65 to 1.1 for eight in ten. About a quarter of those were measured as diffusivities, which we multiplied by our own heat capacities. For 19 oxide and nitride films the median was 0.8 too, but that range was 0.5 to 1.6, and it predicted the changes between one laboratory's films no better than assuming none. In–Zn and In–Ga–Zn oxides read 0.45 to 0.75, and no oxide of Hf or Zr could be checked. Other temperatures are nearly unchecked, and the cold values can be much lower still, as Si₃N₄'s was at 100 K.", "at_300_k_w_per_m_k": 0.657, "along_x_y_and_z_at_300_k_w_per_m_k": [0.708, 0.63, 0.634], "by_temperature_w_per_m_k": {"100 K": 0.359, "150 K": 0.479, "200 K": 0.56, "250 K": 0.617, "300 K": 0.657, "400 K": 0.708, "500 K": 0.737, "600 K": 0.754}}, "dielectric_response": {"method": "Perturbation theory in r²SCAN+rVV10 by our DFT code, on a shifted 2×2×2 mesh, with the ions' part from the harmonic modes at Γ. One soft mode can dominate that part in a cell.", "known_error": "These weren't themselves checked against measurements. In 356 oxide cells both constants were a median 2% above those of a method in VASP, whose static constant erred by about 25% against measured oxides. That one was 1.6 to 1.8 times too high for five of nine films with much La or Zr, and only 0.4 to 0.6 of the four highest measured constants, those of Nb₂O₅, SrTa₂O₆, LaLuO₃ and a bismuth borate.", "electronic_dielectric_constant": 3.66, "static_dielectric_constant": 11.5, "mean_born_charges_e": {"O": -1.94, "Si": 3.51, "Sn": 4.03}}, "run_times": ["r²SCAN+rVV10 relaxation, perturbation theory with a field and Allen–Feldman sums in our DFT code (99 atoms): 497 s on 16 vCPUs (AMD EPYC)."]}